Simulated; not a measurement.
{"material": "amorphous SiO₂/largely crystalline HfO₂ with an oxide layer of 75% Sn and 25% Ge", "family": "dipole layers between amorphous silica and largely crystalline hafnia", "design": {"dopant": "Sn", "codopant": "Ge", "share": 25}, "added_cations_1e14_per_cm2": {"Ge": 1.81, "Sn": 5.44}, "method": "Learned potentials made this structure. NEP89 quenched the two films, and PET-MAD relaxed them, and then, with every mass set to 25 u, melted the middle of the stack at 5000 K, held it at 3200 K for 4.5 ps, cooled it to 1400 K in 9 ps and then to 100 K, and relaxed it. r²SCAN at 500 eV (PAW, Γ point, dipole correction) then relaxed it for up to 12 steps, towards 0.12 eV/Å. Atoms tagged 0 stayed where the potentials put them, and those tagged 2 moved as one body. The undoped stacks' and crystalline oxides' values were calculated beforehand in the DFT code, with the same PAW files. A threshold shift is the vacuum step of a blank, which is the same stack with a layer of HfO₂, less this stack's.", "check_against_measurements": "This method missed its check: for six elements, differences between mean shifts were 0.32 V off, where 0.25 was allowed and predicting no change gives 0.44. That supports a large change's direction, and not its size. The other quantities are unchecked. No measured shift was compared for Ge. No measured shift was compared for Sn.", "limits": "There is no silicon channel, gate metal or fixed charge, and the layer was put at the interface by hand. The potentials have no explicit long-range electrostatics. PET-MAD's energies favour large dipoles more than r²SCAN's do, so it probably exaggerates differences between layers. The slab's free faces can set its gap. The melt's height is fixed by an assumed volume for each oxide, which the added thickness mostly repeats.", "note": "This is one small glass. Its step scatters from glass to glass by 0.6 to 1.2 V, depending on the layer, so only the mean of many is a prediction. A state's shares are as the DFT code divides it among the atoms, and another division would give other shares.", "zero_of_the_shifts": "The blank only adds HfO₂ to HfO₂, which should shift nothing, yet its vacuum step lies 0.26 ± 0.05 V from that of the stack with no layer, for an unknown cause. So the zero of these shifts is unsure by about that much, and those from the blank were mostly more negative than the measured ones.", "threshold_shift_of_all_cells_V": {"mean": 0.03, "standard_error": 0.074, "cells": 123, "mean_from_the_stack_with_no_layer": 0.295}, "r2SCAN": {"vacuum_step_hafnia_less_silica_eV": -1.622, "slab_gap_eV": 2.985, "highest_filled_state_shares": {"O": 0.96, "Si": 0.02, "Hf": 0.0, "Sn": 0.01, "Ge": 0.0}, "lowest_empty_state_shares": {"O": 0.59, "Si": 0.01, "Hf": 0.08, "Sn": 0.28, "Ge": 0.03}, "threshold_shift_V": -0.232, "largest_force_left_eV_per_angstrom": 0.115, "dopants": {"Ge": {"effective_coordination_number": 4.41, "oxygen_bond_angstrom": 1.796, "share_of_its_oxygens_on_Si": 0.11, "share_of_its_oxygens_on_Hf": 0.56}, "Sn": {"effective_coordination_number": 4.8, "oxygen_bond_angstrom": 2.013, "share_of_its_oxygens_on_Si": 0.26, "share_of_its_oxygens_on_Hf": 0.52}}, "Si_O_Si_bridges": 42, "oxygens_on_one_Si": 12, "O_O_bonds": 0}, "structure_from_the_learned_potentials": {"cell_angstrom": [10.5, 10.5, 29.0], "elements": "O O O O O O O O O O Si O O Si O Si O Si Si Si O O Si O Si Si O O O O O O O O O Si Si Si Si O O O O Si Si Si Si O O O O O O Si O Si Si Si O Si Si O O O Si O O O O O O O Hf O O Hf O O O Hf Hf O Hf O Hf Hf Hf Hf O Hf O O Hf O O O Hf Hf Hf O O O O O O O O O O O O Hf Hf O Hf Hf O O O Hf O O Hf O O O O O Hf O O O O O O Hf O O Hf O O O O Hf Sn O O Sn Sn O O O Sn Ge O O O O Sn O Ge O O Sn O O O O", "tags": "000000101001100110010111001110000001011111110011010100101011101010111111111211222211112211212122112222211112221211221211111121212122122122112222111111111111111111111111", "positions_angstrom": [[5.554, 1.892, 6.085], [6.562, 4.452, 5.577], [10.26, 9.547, 7.522], [0.335, 1.472, 8.641], [4.855, 10.169, 7.449], [3.696, 0.195, 5.109], [10.392, 8.152, 12.016], [0.95, 10.071, 5.195], [5.644, 0.752, 13.446], [6.982, 8.707, 7.55], [5.445, 3.518, 6.379], [2.96, 7.444, 13.594], [4.66, 0.629, 11.079], [2.313, 3.588, 6.013], [0.058, 5.784, 7.788], [3.546, 7.074, 9.431], [6.236, 7.643, 14.949], [0.138, 5.9, 6.173], [1.889, 1.726, 8.245], [3.376, 8.461, 12.321], [4.656, 7.613, 8.354], [2.003, 7.025, 8.91], [10.085, 6.592, 16.568], [7.912, 3.64, 9.496], [2.177, 0.62, 5.569], [10.296, 10.442, 8.851], [5.596, 6.016, 12.528], [2.171, 9.512, 12.247], [6.72, 2.001, 11.173], [8.821, 9.131, 5.492], [3.919, 3.954, 5.921], [5.776, 3.847, 7.969], [0.394, 7.495, 5.823], [2.238, 0.575, 7.177], [6.264, 9.827, 5.309], [6.081, 0.718, 11.897], [7.304, 8.705, 5.937], [3.5, 1.701, 10.876], [0.836, 5.898, 9.198], [0.806, 6.882, 15.595], [8.718, 0.141, 9.365], [6.573, 5.736, 10.025], [3.52, 7.842, 10.843], [3.045, 4.551, 10.598], [7.601, 5.665, 6.019], [6.919, 4.729, 8.773], [7.712, 9.657, 10.191], [4.865, 8.868, 12.718], [7.612, 5.646, 7.641], [3.969, 5.565, 9.756], [9.173, 5.46, 5.572], [10.405, 0.196, 12.478], [2.057, 3.175, 7.56], [10.387, 9.056, 5.98], [0.638, 9.742, 10.056], [5.102, 0.3, 5.965], [6.905, 5.705, 11.633], [5.566, 8.991, 8.315], [1.593, 4.588, 9.842], [0.646, 9.563, 11.684], [7.903, 3.079, 11.039], [7.103, 7.134, 5.482], [8.16, 6.661, 12.031], [1.957, 2.213, 5.146], [9.329, 7.318, 11.13], [1.336, 4.87, 5.663], [6.158, 9.487, 9.703], [8.507, 8.262, 10.118], [3.967, 3.23, 10.615], [10.192, 6.262, 10.273], [2.751, 1.331, 9.516], [7.314, 10.125, 11.71], [6.531, 0.839, 19.663], [2.67, 1.109, 15.232], [4.233, 5.003, 18.409], [1.364, 7.285, 22.359], [3.827, 3.802, 14.458], [1.455, 9.371, 16.753], [8.363, 5.919, 23.835], [10.114, 4.62, 23.464], [4.866, 2.036, 22.362], [4.866, 5.916, 23.831], [10.109, 1.283, 19.724], [7.389, 4.24, 12.051], [2.596, 7.767, 15.836], [6.594, 6.106, 19.673], [6.612, 9.869, 23.461], [6.616, 4.623, 23.462], [8.747, 3.087, 16.37], [8.402, 8.637, 18.524], [6.612, 8.396, 22.069], [4.856, 6.963, 20.223], [1.363, 2.034, 22.363], [6.937, 7.157, 17.868], [1.362, 8.725, 23.884], [8.362, 0.667, 23.838], [3.783, 4.302, 16.609], [1.208, 8.635, 18.731], [10.112, 9.87, 23.462], [3.115, 3.146, 22.078], [10.114, 3.146, 22.076], [8.361, 8.726, 23.881], [4.867, 3.476, 23.888], [1.192, 7.117, 20.148], [1.452, 1.79, 20.25], [2.577, 7.258, 17.875], [2.544, 9.556, 19.732], [4.86, 0.667, 23.834], [10.114, 8.396, 22.072], [3.114, 8.397, 22.072], [7.154, 9.517, 19.686], [8.363, 7.284, 22.357], [3.214, 0.86, 19.694], [8.417, 6.872, 20.088], [4.863, 7.285, 22.357], [3.115, 4.62, 23.464], [7.041, 4.344, 18.97], [1.364, 5.915, 23.832], [10.274, 5.288, 17.561], [6.945, 3.426, 17.27], [6.248, 0.151, 15.923], [7.368, 1.506, 17.861], [10.398, 5.304, 19.78], [2.665, 1.069, 17.673], [8.364, 3.477, 23.888], [10.045, 9.784, 19.26], [10.111, 5.867, 21.876], [3.985, 9.327, 15.692], [8.364, 2.034, 22.364], [4.874, 1.897, 20.308], [1.363, 3.474, 23.891], [3.106, 0.618, 21.877], [5.044, 2.671, 16.818], [3.114, 5.869, 21.878], [10.109, 0.618, 21.879], [3.082, 6.11, 19.58], [4.863, 8.724, 23.885], [6.611, 0.618, 21.878], [4.007, 5.665, 13.553], [0.148, 1.375, 17.69], [1.361, 0.666, 23.836], [6.615, 5.868, 21.874], [6.616, 3.147, 22.075], [3.112, 9.872, 23.462], [8.349, 0.808, 16.07], [9.946, 3.409, 19.167], [6.235, 5.029, 16.162], [2.405, 2.572, 13.882], [4.428, 0.666, 16.672], [9.325, 2.583, 11.567], [2.482, 1.765, 12.134], [10.399, 0.813, 15.323], [0.055, 3.35, 17.197], [6.955, 6.641, 16.139], [0.559, 3.149, 14.023], [8.08, 1.422, 14.224], [10.071, 7.576, 17.872], [8.491, 9.51, 16.805], [5.621, 9.482, 14.414], [1.693, 4.674, 19.737], [1.315, 0.61, 16.415], [8.281, 1.756, 20.316], [8.675, 6.467, 15.804], [9.77, 1.798, 13.323], [4.899, 0.163, 18.542], [3.709, 6.089, 15.626], [1.926, 3.656, 16.635], [2.817, 4.955, 12.16]]}, "structure_after_r2SCAN": {"cell_angstrom": [10.5, 10.5, 29.0], "elements": "O O O O O O O O O O Si O O Si O Si O Si Si Si O O Si O Si Si O O O O O O O O O Si Si Si Si O O O O Si Si Si Si O O O O O O Si O Si Si Si O Si Si O O O Si O O O O O O O Hf O O Hf O O O Hf Hf O Hf O Hf Hf Hf Hf O Hf O O Hf O O O Hf Hf Hf O O O O O O O O O O O O Hf Hf O Hf Hf O O O Hf O O Hf O O O O O Hf O O O O O O Hf O O Hf O O O O Hf Sn O O Sn Sn O O O Sn Ge O O O O Sn O Ge O O Sn O O O O", "tags": "000000101001100110010111001110000001011111110011010100101011101010111111111211222211112211212122112222211112221211221211111121212122122122112222111111111111111111111111", "positions_angstrom": [[5.554, 1.892, 6.085], [6.562, 4.452, 5.577], [10.26, 9.547, 7.522], [0.335, 1.472, 8.641], [4.855, 10.169, 7.449], [3.696, 0.195, 5.109], [10.493, 8.183, 12.027], [0.95, 10.071, 5.195], [5.771, 0.988, 13.372], [6.982, 8.707, 7.55], [5.445, 3.518, 6.379], [3.077, 7.636, 13.546], [4.749, 0.739, 11.015], [2.313, 3.588, 6.013], [0.058, 5.784, 7.788], [3.552, 7.127, 9.446], [6.556, 7.973, 14.853], [0.138, 5.9, 6.173], [1.889, 1.726, 8.245], [3.482, 8.644, 12.276], [4.656, 7.613, 8.354], [2.002, 7.066, 8.952], [10.368, 6.927, 16.498], [8.005, 3.698, 9.434], [2.177, 0.62, 5.569], [10.296, 10.442, 8.851], [5.725, 6.065, 12.532], [2.246, 9.652, 12.166], [6.846, 2.087, 11.062], [8.821, 9.131, 5.492], [3.919, 3.954, 5.921], [5.776, 3.847, 7.969], [0.394, 7.495, 5.823], [2.238, 0.575, 7.177], [6.264, 9.827, 5.309], [6.17, 0.856, 11.818], [7.304, 8.705, 5.937], [3.542, 1.758, 10.836], [0.839, 5.923, 9.194], [1.083, 7.207, 15.52], [8.719, 0.162, 9.343], [6.602, 5.726, 10.043], [3.615, 7.928, 10.843], [3.058, 4.591, 10.596], [7.601, 5.665, 6.019], [6.919, 4.729, 8.773], [7.729, 9.68, 10.182], [4.954, 9.078, 12.692], [7.612, 5.646, 7.641], [3.982, 5.631, 9.803], [9.173, 5.46, 5.572], [10.415, 0.222, 12.473], [2.057, 3.175, 7.56], [10.387, 9.056, 5.98], [0.65, 9.749, 10.044], [5.102, 0.3, 5.965], [7.022, 5.724, 11.628], [5.566, 8.991, 8.315], [1.609, 4.623, 9.851], [0.696, 9.615, 11.669], [8.057, 3.137, 10.964], [7.103, 7.134, 5.482], [8.236, 6.716, 12.053], [1.957, 2.213, 5.146], [9.403, 7.369, 11.152], [1.336, 4.87, 5.663], [6.177, 9.465, 9.708], [8.568, 8.314, 10.155], [3.991, 3.282, 10.55], [10.21, 6.29, 10.277], [2.748, 1.336, 9.524], [7.347, 10.202, 11.69], [6.854, 1.185, 19.579], [2.912, 1.415, 15.148], [4.49, 5.296, 18.328], [1.698, 7.64, 22.275], [4.044, 4.027, 14.42], [1.731, 9.684, 16.689], [8.698, 6.275, 23.751], [10.448, 4.975, 23.38], [5.2, 2.391, 22.278], [5.2, 6.272, 23.747], [10.429, 1.625, 19.639], [7.573, 4.275, 12.022], [2.87, 8.048, 15.783], [6.918, 6.43, 19.582], [6.946, 10.224, 23.377], [6.951, 4.979, 23.378], [9.023, 3.425, 16.258], [8.715, 8.971, 18.463], [6.946, 8.752, 21.985], [5.186, 7.282, 20.134], [1.697, 2.39, 22.279], [7.236, 7.492, 17.79], [1.697, 9.08, 23.8], [8.696, 1.022, 23.754], [4.024, 4.57, 16.545], [1.516, 8.986, 18.663], [10.446, 10.226, 23.378], [3.449, 3.501, 21.993], [10.448, 3.502, 21.992], [8.695, 9.081, 23.797], [5.201, 3.832, 23.804], [1.516, 7.474, 20.075], [1.773, 2.134, 20.163], [2.881, 7.582, 17.806], [2.875, 9.893, 19.641], [5.194, 1.022, 23.75], [10.448, 8.751, 21.988], [3.448, 8.753, 21.988], [7.453, 9.862, 19.589], [8.697, 7.64, 22.272], [3.527, 1.205, 19.614], [8.74, 7.211, 20.002], [5.197, 7.64, 22.273], [3.449, 4.975, 23.38], [7.337, 4.68, 18.841], [1.699, 6.271, 23.748], [10.567, 5.618, 17.471], [7.227, 3.759, 17.143], [6.492, 0.43, 15.825], [7.686, 1.831, 17.765], [10.712, 5.66, 19.701], [2.953, 1.38, 17.593], [8.699, 3.832, 23.804], [10.354, 10.121, 19.188], [10.445, 6.223, 21.792], [4.228, 9.618, 15.618], [8.698, 2.389, 22.28], [5.197, 2.25, 20.22], [1.697, 3.829, 23.807], [3.44, 0.974, 21.793], [5.328, 2.974, 16.732], [3.448, 6.224, 21.793], [10.444, 0.973, 21.794], [3.403, 6.451, 19.501], [5.197, 9.08, 23.801], [6.945, 0.974, 21.793], [4.095, 5.86, 13.486], [0.438, 1.709, 17.6], [1.695, 1.021, 23.752], [6.95, 6.224, 21.79], [6.951, 3.502, 21.99], [3.446, 10.227, 23.378], [8.587, 1.089, 15.99], [10.258, 3.76, 19.092], [6.536, 5.368, 16.081], [2.602, 2.857, 13.774], [4.703, 0.97, 16.585], [9.497, 2.637, 11.442], [2.572, 1.841, 12.135], [10.642, 1.053, 15.244], [0.298, 3.679, 17.112], [7.252, 6.975, 16.058], [0.737, 3.362, 13.895], [8.294, 1.684, 14.155], [10.381, 7.897, 17.812], [8.767, 9.805, 16.732], [5.826, 9.74, 14.327], [2.0, 5.033, 19.688], [1.581, 0.92, 16.329], [8.604, 2.094, 20.23], [8.965, 6.813, 15.728], [9.995, 1.949, 13.225], [5.206, 0.515, 18.456], [3.96, 6.342, 15.557], [2.163, 3.96, 16.541], [2.881, 4.955, 12.189]]}, "run_times": ["melt and quench of 2 cells with the learned potential PET-MAD, 64 runs (168 atoms): 3,478 to 8,667 s each on 4 vCPUs (AMD EPYC).", "r²SCAN relaxation, 128 runs (168 atoms): 98 to 833 s each on 16 vCPUs (AMD EPYC, Intel Xeon).", "HSE06 single point, 4 runs (168 atoms): 520 to 907 s each on 16 vCPUs (AMD EPYC, Intel Xeon)."]}